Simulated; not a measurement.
{"formula": "IrPd4Al5", "space_group": "P4/mmm", "property": "electric field gradients and quadrupole couplings", "method": {"name": "r²SCAN", "program": "our DFT code", "known_error": "In our tests on 74 crystals, 83 quadrupole couplings of various elements lay typically 10% from the measured ones, and within 25% four times in five, though small ones can be far off."}, "notes": ["The gradients are for atoms at rest. Vzz is the tensor's principal value of largest size. A coupling is the size of eQVzz/h, for the isotope's tabulated quadrupole moment Q (Stone, IAEA, INDC(NDS)-0833, 2021). A site's number counts its element's sites in the structure's order. The gradients are calculated with harder PAW data than usual, which can change the gradients at elements other than Ir by about a tenth.", "Spin–orbit coupling is left out, which can move the gradients at and beside Ir. In our tests it moved some heavy elements' by next to nothing, and Bi's in Bi₂Se₃ by over half.", "The gradient at Ir is less sure than the known error says. In our repeats of gradients over 0.3 × 10²¹ V/m² that passed our other checks, our DFT code's and VASP's sizes differed by over a quarter at 17 of 48 sites of Ni and 12 of 44 of Ir, against 4% of all others."], "caution": "Some of these results are doubtful; see the notes after them.", "values": {"sites": {"Pd1": {"Vzz_1e21_V_per_m2": 0.99, "asymmetry": 0.0, "isotope": "105Pd", "quadrupole_coupling_size_MHz": 15.7, "highest_NQR_line_MHz": 4.72}, "Pd2": {"Vzz_1e21_V_per_m2": 1.98, "asymmetry": 0.0, "isotope": "105Pd", "quadrupole_coupling_size_MHz": 31.7, "highest_NQR_line_MHz": 9.5}, "Al1": {"Vzz_1e21_V_per_m2": 0.11, "asymmetry": 0.0, "isotope": "27Al", "quadrupole_coupling_size_MHz": 0.405, "highest_NQR_line_MHz": 0.121}, "Al2": {"Vzz_1e21_V_per_m2": -0.06, "asymmetry": 0.0, "isotope": "27Al", "quadrupole_coupling_size_MHz": 0.219, "highest_NQR_line_MHz": 0.066}, "Al3": {"Vzz_1e21_V_per_m2": -0.14, "asymmetry": 0.0, "isotope": "27Al", "quadrupole_coupling_size_MHz": 0.509, "highest_NQR_line_MHz": 0.153}}}, "structure": {"cell": {"a": 2.993, "c": 15.667}, "sites": [["Ir", "1a", 0, 0, 0], ["Pd", "2g", 0, 0, 0.1981], ["Pd", "2g", 0, 0, 0.4001], ["Al", "1d", 0.5, 0.5, 0.5], ["Al", "2h", 0.5, 0.5, 0.0976], ["Al", "2h", 0.5, 0.5, 0.2994]], "relaxed_in": "r²SCAN", "starting_structure": "a calculated one from the Alexandria database"}, "ground_state": {"method": "r²SCAN", "program": "our DFT code", "energy_above_hull_meV_per_atom": 34, "magnetic_order": "none"}, "notes_on_the_results": {"notes": ["At Ir, a coarser mesh of k-points changes the gradient by 10%.", "By Löwdin's projections, Ir's d orbitals hold 8.20 electrons, and dxy + dx²−y² − (dxz + dyz)/2 − dz² is −0.13, with z along the axis of Vzz. These counts move charge from anions to cations, so they compare only between sites with like neighbours, and to about 0.03 electron. A positive imbalance makes Vzz more positive, but uneven p orbitals, which aren't counted, often outweigh it.", "The gradient at Pd1 and Pd2 is what is left of large parts that cancel. In our repeats of gradients over 0.3 × 10²¹ V/m² that passed our other checks, our DFT code's and VASP's sizes differed by over a quarter at 3 of 36 sites of Pd and 12 of 55 of Pt.", "At Pd1, Pd2, Al1, Al2 and Al3, a coarser mesh of k-points may change the gradient by up to a quarter, or by 0.04 × 10²¹ V/m² where it is small."]}, "run_times": {"this_property": ["Our DFT code, r²SCAN single point with electric field gradients (10 atoms, 2,888 k-points, 800 eV cutoff): 39 s on 16 vCPUs (AMD EPYC).", "Our DFT code, r²SCAN single point with electric field gradients (10 atoms, 1,350 k-points, 800 eV cutoff): 99 s on 4 vCPUs (AMD EPYC).", "Our DFT code, r²SCAN single point (10 atoms, 676 k-points): 16 s on 4 vCPUs (AMD EPYC).", "Together these used 18 vCPU-minutes."]}}